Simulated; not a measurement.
{"formula": "Co2NiPt", "space_group": "I-4m2", "property": "magnetic ground state among collinear orders", "method": {"name": "r²SCAN", "program": "dft", "known_error": "On metals of V to Ni other than oxides and halides in our tests, it told rightly whether a magnet has a net moment or is an antiferromagnet in 82 of 96, made strong magnets' net moments 14% too large on average, and gave moments to 13 of 22 that have no magnetic order. Its competing phases and elements may have used any of our builds. Put on one zero, their energies agreed within 0.13 meV per atom in nine of ten, but about one magnetic run in fifty ended in another state."}, "notes": ["The moments are spins alone, and a site's is that within a sphere whose radius is about 0.4 of its atom's shortest bond.", "A label such as Co1 counts that element's sites, in the structure's order.", "The values with spin–orbit coupling rest on a further run, with no atom moved and the spins started along c. All the others leave it out.", "Moments that are too large can reverse the polarisation's sign, as they do in iron.", "r²SCAN puts the magnetic metals Cr, Fe and Co too low in energy beside many of their compounds, so one that has been made can seem unstable, most of all where that element is among its competing phases.", "In our tests r²SCAN made most magnetic metals' net moments too large, a few by over half. A weak moment can be several times too large, and even a large one may not be real."], "caution": "Some of these results are doubtful; see the notes after them.", "structure": {"cell": {"a": 3.701, "c": 7.028}, "sites": [["Co", "2a", 0, 0, 0], ["Co", "2c", 0, 0.5, 0.25], ["Ni", "2b", 0, 0, 0.5], ["Pt", "2d", 0, 0.5, 0.75]], "relaxed_in": "r²SCAN", "starting_structure": "a calculated one from the Alexandria database"}, "values": {"magnetic_order": "ferromagnetic", "kind_of_order_is_decided_in_this_method": true, "net_moment_μB_per_formula_unit": 5.06, "magnetisation_T": 1.23, "site_moments_μB": {"Co1": 2.12, "Co2": 2.04, "Ni": 0.84, "Pt": 0.4}, "spin_polarisation_at_fermi_level_percent": -63, "with_spin_orbit": {"sizes_of_spin_moments_μB": {"Co": 2.07, "Ni": 0.82, "Pt": 0.4}, "net_spin_moment_μB_per_formula_unit": 5.03}, "without_it_on_the_same_k_points": {"sizes_of_spin_moments_μB": {"Co": 2.08, "Ni": 0.83, "Pt": 0.4}, "net_spin_moment_μB_per_formula_unit": 5.05}, "list_of_orders": [{"order": "parallel spins", "energy_meV_per_magnetic_atom": 0}, {"order": "spins opposed in 1/4 of the Co1–Co2 pairs at 2.55 Å, half of the Co1–Ni pairs at 2.62 Å and half at 3.51 Å (0.2 μB on Ni)", "energy_meV_per_magnetic_atom": 143}, {"order": "spins opposed in 1/4 of the Co1–Co2 pairs at 2.55 Å, half of the Co1–Ni pairs at 2.62 Å and none at 3.51 Å (0.3 μB on Ni)", "energy_meV_per_magnetic_atom": 150}, {"order": "spins opposed in all of the Co1–Co2 pairs at 2.55 Å, all of the Co1–Ni pairs at 2.62 Å and all at 3.51 Å (0.3 μB on Ni)", "energy_meV_per_magnetic_atom": 261}]}, "ground_state": {"method": "r²SCAN", "program": "dft", "energy_above_hull_meV_per_atom": 31}, "notes_on_the_results": {"notes": ["By their coarse meshes of k-points, the list's energies can be several meV off.", "The polarisation is averaged over about 0.1 eV, and is negative since it favours the minority spin.", "The crystal lies 31 meV per atom above another structure of this formula, one from our own calculations in space group Cmcm.", "This is the lowest state found from 15 collinear starts. The list's distances and energies, per Co or Ni atom, are from rougher runs with fewer k-points, on the structure relaxed from parallel spins. With the two compared states relaxed and with the full k-points, the best other state lies 136 meV per Co or Ni atom higher. The list leaves out further states, from +184 up."]}}